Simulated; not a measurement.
{"formula": "Ba7H12I2", "space_group": "P-6", "property": "electric field gradients and quadrupole couplings", "method": {"name": "r²SCAN", "program": "dft", "known_error": "In our tests on 74 crystals, 83 quadrupole couplings of various elements lay typically 10% from the measured ones, and within 25% four times in five, though small ones can be far off."}, "notes": ["The gradients are for atoms at rest. Vzz is the tensor's principal value of largest size. A coupling is the size of eQVzz/h, for the isotope's tabulated quadrupole moment Q (Stone, IAEA, INDC(NDS)-0833, 2021). A site's number counts its element's sites in the structure's order.", "Spin–orbit coupling is left out, which can move the gradients at and beside I. In our tests it moved some heavy elements' by next to nothing, and Bi's in Bi₂Se₃ by over half.", "Our tests had no ²H.", "The remaining notes are on the crystal's structure and ground state.", "The gap in r²SCAN is typically 20 to 30% too narrow, by our tests."], "caution": "Some of these results are doubtful; see the notes after them.", "structure": {"cell": {"a": 10.816, "c": 4.413}, "sites": [["Ba", "1a", 0, 0, 0], ["Ba", "3j", 0.4015, 0.0897, 0], ["Ba", "3k", 0.0998, 0.7149, 0.5], ["H", "3j", 0.1278, 0.2731, 0], ["H", "3j", 0.4237, 0.3582, 0], ["H", "3k", 0.0538, 0.441, 0.5], ["H", "3k", 0.2096, 0.0958, 0.5], ["I", "1c", "1/3", "2/3", 0], ["I", "1f", "2/3", "1/3", 0.5]], "relaxed_in": "r²SCAN", "starting_structure": "a calculated one from the Alexandria database"}, "values": {"sites": {"Ba1": {"Vzz_1e21_V_per_m2": 2.7, "asymmetry": 0.0, "isotope": "137Ba", "quadrupole_coupling_size_MHz": 15.4, "highest_NQR_line_MHz": 7.71}, "Ba2": {"Vzz_1e21_V_per_m2": 2.71, "asymmetry": 0.56, "isotope": "137Ba", "quadrupole_coupling_size_MHz": 15.5, "highest_NQR_line_MHz": 8.13}, "Ba3": {"Vzz_1e21_V_per_m2": 5.08, "asymmetry": 0.73, "isotope": "137Ba", "quadrupole_coupling_size_MHz": 29.0, "highest_NQR_line_MHz": 15.7}, "H1": {"Vzz_1e21_V_per_m2": 0.041, "asymmetry": 0.73, "isotope": "2H", "quadrupole_coupling_size_MHz": 0.0028, "highest_NQR_line_MHz": 0.0027}, "H2": {"Vzz_1e21_V_per_m2": 0.021, "asymmetry": 0.65, "isotope": "2H", "quadrupole_coupling_size_MHz": 0.0015, "highest_NQR_line_MHz": 0.0013}, "H3": {"Vzz_1e21_V_per_m2": 0.048, "asymmetry": 0.93, "isotope": "2H", "quadrupole_coupling_size_MHz": 0.0033, "highest_NQR_line_MHz": 0.0032}, "H4": {"Vzz_1e21_V_per_m2": 0.024, "asymmetry": 0.32, "isotope": "2H", "quadrupole_coupling_size_MHz": 0.0017, "highest_NQR_line_MHz": 0.0014}, "I1": {"Vzz_1e21_V_per_m2": -1.36, "asymmetry": 0.0, "Vzz_axis": "along c", "isotope": "127I", "quadrupole_coupling_size_MHz": 22.6, "highest_NQR_line_MHz": 6.77}, "I2": {"Vzz_1e21_V_per_m2": -0.43, "asymmetry": 0.0, "Vzz_axis": "along c", "isotope": "127I", "quadrupole_coupling_size_MHz": 7.16, "highest_NQR_line_MHz": 2.15}}}, "ground_state": {"method": "r²SCAN", "program": "dft", "energy_above_hull_meV_per_atom": 5, "magnetic_order": "none"}, "notes_on_the_results": {"notes": ["By Löwdin's projections, I1's p orbital along the axis of Vzz holds 1.75 electrons, and the two across it 1.74 each on average; I2's p orbital along the axis of Vzz holds 1.74 electrons, and the two across it 1.74 each on average. These counts move charge from anions to cations, so they compare only between sites with like neighbours, and to about 0.03 electron. In our tests an imbalance of under 0.2 electron followed the gradient poorly.", "Where the asymmetry is near 1, Vzz's sign and axis say little."]}, "run_times": {"this_property": ["r²SCAN single point with electric field gradients (21 atoms, 144 k-points): 12 s on 16 vCPUs (Intel Xeon).", "r²SCAN single point (21 atoms, 144 k-points): 12 s on 16 vCPUs (Intel Xeon).", "Together these used 6.4 vCPU-minutes."]}}